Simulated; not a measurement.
{"formula": "Y2BiH3", "space_group": "C2/m", "property": "spin–orbit splittings at the band edges", "method": {"name": "r²SCAN with spin–orbit coupling", "program": "dft", "known_error": "In our tests on 11 semiconductors with no atom heavier than tellurium, r²SCAN's split-off energies were typically 5% under the measured ones (in Carrier and Wei, arXiv:cond-mat/0403409), while its gaps are usually too narrow, and its spin splittings have had only one test against measurement (Sakano et al., arXiv:1205.3005)."}, "notes": ["The bands, and so the gap, were made self-consistent with spin–orbit coupling, with no atom moved.", "The remaining notes are on the crystal's structure and ground state.", "Without spin–orbit coupling, the gap in r²SCAN of a compound of Pb, Bi or Po can be far wider than the real one, as it is in PbTe and Bi₂Te₃.", "With spin–orbit coupling a gap in r²SCAN is usually too narrow, so it needn't be nearer the real one than the gap without."], "values": {"r²SCAN_gap_without_the_coupling_eV": 0.17, "r²SCAN_gap_with_the_coupling_eV": 0.0}, "structure": {"cell": {"a": 14.912, "b": 3.933, "c": 7.237, "beta": 114.61}, "sites": [["Y", "4i", 0.03, 0, 0.2717], ["Y", "4i", 0.3009, 0, 0.3245], ["Bi", "4i", 0.3658, 0, 0.9546], ["H", "4i", 0.0931, 0, 0.6211], ["H", "4i", 0.1923, 0, 0.4716], ["H", "4i", 0.436, 0, 0.5905]], "relaxed_in": "r²SCAN", "starting_structure": "a calculated one from the Alexandria database"}, "ground_state": {"method": "r²SCAN", "program": "dft", "energy_above_hull_meV_per_atom": 28, "magnetic_order": "none"}, "notes_on_the_results": {"notes": ["With the coupling any gap is under 0.05 eV in this functional, so there are no band edges to tell of.", "HSE06 with the coupling keeps a gap, of 0.13 eV."]}, "run_times": {"this_property": ["r²SCAN+SOC single point with band energies (12 atoms, 80 k-points, with a search for the band edges over many further k-points): 12 s on 16 vCPUs (Intel Xeon)."]}}